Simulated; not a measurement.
{"formula": "Mg5NiO6", "space_group": "C2/m", "property": "refractive index and optical absorption", "method": {"name": "r²SCAN+U by independent particles, moved to HSE06's gap, without excitons, local fields, phonons or spin–orbit coupling", "program": "dft", "known_error": "We have no test on magnets, and in our tests on 54 other crystals with direct gaps over 1.2 eV, it missed the refractive index measured below the gap by 3% on average."}, "notes": ["In a magnet one shift for all transitions is crude, and those within an ion's own shell, which colour many such crystals, are missing.", "The onsets share the error of HSE06's gap. In our tests on 44 magnetic insulators of 3d metals, HSE06 missed the measured gap, mostly an edge of absorption, by 0.7 eV on average, and was usually too wide.", "The remaining notes are on the crystal's structure and ground state.", "In our tests on oxides of divalent Mn or Ni, the gap in r²SCAN with a U was mostly too narrow, by up to 1.8 eV.", "r²SCAN+U can choose the wrong magnetic order, or give one to a crystal that really has none."], "values": {"refractive_index_at_long_wavelengths": 1.74, "electronic_permittivity": 3.04, "refractive_index_at_589_nm": 1.76, "birefringence_at_long_wavelengths": 0.002, "birefringence_at_589_nm": 0.003, "abbe_number": 58, "onset_of_direct_absorption_at_1_per_μm_eV": 5.7, "onset_above_band_gap_eV": 0.06, "onset_of_direct_absorption_at_10_per_μm_eV": 6.19, "direct_absorption_at_589_nm_per_μm": 0, "efficiency_of_an_ideal_solar_cell_0.5_μm_thick_by_direct_absorption_percent": 0.0}, "structure": {"cell": {"a": 5.143, "b": 8.907, "c": 5.142, "beta": 109.47}, "sites": [["Mg", "2a", 0, 0, 0], ["Mg", "4g", 0, 0.3349, 0], ["Mg", "4h", 0, 0.1669, 0.5], ["Ni", "2d", 0, 0.5, 0.5], ["O", "4i", 0.2485, 0, 0.7514], ["O", "8j", 0.2485, 0.1676, 0.2485]], "relaxed_in": "r²SCAN+U (U = 2.4 eV on Ni)", "starting_structure": "a calculated one from the Alexandria database"}, "ground_state": {"method": "r²SCAN+U", "program": "dft", "energy_above_hull_meV_per_atom": 4, "magnetic_order": "antiferromagnetic"}, "notes_on_the_results": {"notes": ["Every transition is moved up by 1.29 eV, which makes the least direct gap 5.69 eV, as in HSE06. The band gap in HSE06 is 5.64 eV, and without phonons nothing is absorbed between the two.", "The transition across r²SCAN+U's least direct gap is forbidden or nearly so: its Kane energy 2|p|²/m is under 0.01 eV. The first transition at that point whose mean Kane energy is 1 eV or more lies 2.73 eV higher.", "Some polarisation reaches 1 per μm at 5.69 eV, and at 5.78 eV all of them do, a spread of 0.09 eV. The first polarisation lies at 51° from c and the last at 28° from a, 86° apart.", "Up to 13 eV, the mean ε₂, smoothed, has peaks of 0.28 at 5.8 eV and 1.9 at 7.3 eV."]}, "run_times": {"this_property": ["HSE06 single point with band energies (24 atoms, 30 k-points, bands at 6 k-points, spin-polarised): 2.0 min on 16 vCPUs (AMD EPYC).", "r²SCAN+U single point with independent-particle optics, 2 runs (24 atoms, 196 k-points, spin-polarised): 53 s (1 k-point for the optics, 46 empty bands) and 16 min (67 empty bands) on 16 vCPUs (AMD EPYC).", "Together these used 5.1 vCPU-hours."]}}